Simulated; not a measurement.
{"reaction": "[CoCl₃(H₂O)₃] + e⁻ ⇌ [CoCl₃(H₂O)₃]⁻", "what": "Reduction of Co(III) with 3 × chloride, at a net charge of 0, to Co(II), with no proton", "ligand": {"name": "chloride", "as_a_neutral_molecule": "HCl", "SMILES_without_its_movable_protons,_and_with_its_donors_numbered": "[Cl-:1]"}, "about": "An equilibrium in water at 25 °C and infinite dilution, of the sort that decides what wet etches, cleans and polishes dissolve and keep in solution. A complex here has one central atom, and is given in its lowest form found, with whatever number of bound waters that has. Ions and ligands are crossed to fill series, so many of these species would really precipitate, polymerise or react further, or form too slowly to be seen, and none of that is considered.", "series": ["Reduction of M(III) with 3 × chloride, at a net charge of 0, to M(II), with no proton", "Reduction of Co(III) with 3 × L, at a net charge of 0, to Co(II), with no proton", "Reduction of Co(III) with n × chloride, at a net charge of +3 − n, to Co(II), with no proton", "Reduction of Co(III) with 3 × chloride, at a net charge of q, to Co(II), with no proton"], "method": {"solvent": "There are two models of the water, both inside a continuum. The fuller one gives each solute 12 explicit outer waters, beyond any that are bound to its centre. The other has no outer waters. The continuum has no hydrogen bonds, and hydrates small or highly charged ions too weakly, so without outer waters a reaction that neutralises charge is often too favourable by many powers of ten.", "structures": "The learned potential OrbMol-v2, with a cheap continuum and corrections from DFT, searched the number of bound waters, the donors, the protons' places, the shape and the conformation. The lowest forms were then relaxed in B3LYP-D4 by PySCF, in C-PCM water with SMD's radii, with def2-SVP on H to F, def2-TZVP on heavier atoms (less the main groups' f functions), and diffuse functions on N, chalcogens and halogens. They were ranked by their free energy in ωB97M-V, the main method, less 8 kJ/mol for each bound water, which is our estimate of its gain from outer waters. The lowest was given outer waters, as were any close second and any likely form with one or two more bound waters, which may last only among outer ones. The lowest of those was then taken, by that method and the potential's vibrations, or by DFT's own where those were in doubt. It's used in every method. The model with no outer waters uses the form from which that cluster was begun, which needn't be its own lowest. Except under its clusters, a species is described below as it is with no outer waters.", "outer_waters": "The learned potential searched about 250 arrangements of the outer waters on that form, and B3LYP-D4 relaxed the whole of the likeliest cluster in which the solute keeps its protons and ligands. Its vibrations are from one-sided differences of DFT's forces, less the potential's estimate of their anharmonic error. A solute X has the chemical potential of X(H₂O)₁₂, less that of (H₂O)₁₂ at a twelfth of the liquid's concentration. One minimum so stands for the liquid's many arrangements. Bound waters may come off as it relaxes, which leaves more than 12 outer ones, and those further ones are subtracted at water's own chemical potential. The solute's conformation isn't searched again among the waters, so it may keep an inner hydrogen bond that they would really open. A free ligand, or an ion with only water's ligands, usually has the mean of two or three independent searches. Any CCSD(T) value with outer waters is ωB97M-V's, plus what CCSD(T) changes in the reaction without them, in which each proton is for this counted as H₃O⁺ less H₂O. There is none if a species has another form among the waters.", "free_energies": "All methods share the terms for nuclear motion: a rigid rotor with B3LYP-D4's unscaled harmonic vibrations, from differences of its forces, with Grimme's free-rotor entropy for modes under about 100 cm⁻¹. Small imaginary wavenumbers, which waters' nearly free turns often give, count as real. The terms include the spin's multiplicity and the symmetry number, which for a complex and its clusters is that of its donors on the nearest ideal polyhedron, halved if it's chiral and its ligand isn't. A linear complex has the whole molecule's, if that is larger. Other forms, conformers and orbital degeneracy aren't counted. Solutes are at 1 mol/L, and water is the pure liquid.", "stand_ins": "So it searched again, with a closed-shell element standing in for the centre, for the forms of [CoCl₃(H₂O)₃], and for the forms and outer waters of [CoCl₃(H₂O)₃]⁻. DFT relaxed both results with the real element, and the second was taken if it was clearly lower or a new form.", "energies": "Final energies are single points by PySCF, in the def2-TZVPD basis with density fitting, in SMD's continuum of water at 25 °C, with SMD18's radii for Br and I and at least 2 Å for each metal. Elements past Kr have def2's scalar-relativistic core potentials, and there is no other relativity, no spin–orbit coupling and no counterpoise correction. The second continuum is C-PCM, with 1.2 times the van der Waals radii (1.32 Å for H, and at least 2.4 Å for metals) and no surface tensions. The values in a vacuum are on the same structures. There most ions with two or more negative charges don't bind their last electrons, which only the basis holds in. Open shells are unrestricted. Several fillings of the centre's open shell were tried where its levels lie close. ", "water": "With outer waters, a water molecule's chemical potential is the step from (H₂O)₁₂ to (H₂O)₁₃, by the means of about 16 searches of each. Without them, it's that of one molecule in the continuum, at 55.34 mol/L.", "protons": "With outer waters, the proton's chemical potential is calculated, as the step from (H₂O)₁₂ to H⁺(H₂O)₁₂. Without them it isn't calculated: its hydration free energy is −1112.5 kJ/mol, which Tissandier and colleagues derived from measurements (as given by Kelly, Cramer and Truhlar, J. Phys. Chem. B 111, 408).", "electrons": "The electron is at the standard hydrogen electrode, with H₂ gas at 1 bar calculated in the same method.", "properties": "Charges, spins and Wiberg's bond orders are of ωB97M-V's orbitals in SMD, in intrinsic atomic orbitals that are built on the free atoms' Hartree–Fock orbitals. The frontier levels are that calculation's too, where the lowest empty one is often a diffuse state, and the dipole is about the centre of mass.", "tests": "Of 464 species that were searched again with twice the starts, 13 came out over 14 kJ/mol lower with outer waters, which is 2.5 powers of ten in a constant, and 13 as much higher. The largest fall was 25 kJ/mol. Of 925 searches of outer waters on ions that had several, 1 ended over 25 kJ/mol above their middle one, or the lower of two. Such a stray is left out, but wouldn't be noticed in a complex with a ligand, which nearly always has only one. In 189 reactions with no outer waters, ωB97M-V/def2-QZVPPD was 2.9 kJ/mol from the main method on average (4.2% of their free energies' mean size). In 189 reactions with no outer waters, ωB97M-V by Psi4 was 0.9 kJ/mol from the main method on average (1.3% of their free energies' mean size).", "runs": "The runs below include those on rival forms, whose warnings needn't apply to the forms that are used."}, "no_value_with_outer_waters": "No cluster of [CoCl₃(H₂O)₃] lasted in DFT: in 5 attempts, its self-consistent field didn't converge.", "results": [{"model": "with no outer waters", "equation": "[CoCl₃(H₂O)₃] + e⁻ ⇌ [CoCl₃(H₂O)₃]⁻", "known_error": "Against 76 potentials that were measured, or follow from measured constants, ωB97M-V's values with no outer waters were 0.47 V off on average (83% of their mean size), with a mean error of +0.43. The other methods' average misses were: PBE0-D3(BJ) 0.36, r²SCAN-D4 0.27, LC-ωPBE-D3(BJ) 0.44, CCSD(T) 0.29 (on 12). Between like-charged cases that differ only in the ion or the ligand, the 104 changes were off by 29% of their measured mean size, and 99% of the 83 of 0.2 V or more had the right sign. Within one oxidation state, the 46 changes were off by 18% of their measured mean size, and 100% of the 35 of 0.2 V or more had the right sign. The check of ωB97M-V, whose marks were 0.3 V, 50% and 85%, was missed. For the 5 with this case's charges, the mean error was +0.32, with a standard deviation of 0.23. For the 7 with this ion, the mean error was +0.54, with a standard deviation of 0.31. For the 6 with this ligand, the mean error was +0.51, with a standard deviation of 0.38.", "standard potential against the hydrogen electrode, in V": {"ωB97M-V": 1.97, "PBE0-D3(BJ)": 1.9, "r²SCAN-D4": 1.06, "LC-ωPBE-D3(BJ)": 1.74}, "agreement": "The 4 methods agree in sign, and span 0.91, or 46% of ωB97M-V's value. They share the structures and the model of the water, whose errors aren't in that spread.", "in_another_continuum": {"ωB97M-V in C-PCM": 2.19}}], "free_energy's_parts_kJ_per_mol, with H₂ as the reductant": {"ωB97M-V energy in a vacuum": 1116.4, "ωB97M-V SMD solvation": -150.7, "the protons' cited hydration": -1112.5, "B3LYP-D4 nuclear motion, with spin and symmetry": -43.3, "total with no outer waters": -190.1}, "species": [{"species": "[CoCl₃(H₂O)₃]", "spin": "singlet", "spins_tried": ["singlet", "quintet"], "coordination_number": 6, "shape": "octahedral", "opposite_each_other": ["Cl and Cl", "Cl and H₂O", "H₂O and H₂O"], "bonds_to_the_centre": [{"donor": "Cl", "B3LYP-D4_lengths_Å": [2.235, 2.268, 2.268], "ωB97M-V_bond_orders": [0.57, 0.46, 0.46]}, {"donor": "H₂O", "B3LYP-D4_lengths_Å": [1.942, 1.943, 1.997], "ωB97M-V_bond_orders": [0.33, 0.33, 0.25]}], "ωB97M-V_charges_e": {"Co": 1.27, "Cl, on average": -0.6, "H₂O, on average": 0.18}, "most_positive_proton": {"on": "O", "ωB97M-V_charge_e": 0.443, "B3LYP-D4_bond_length_Å": 0.974}, "ωB97M-V_levels_eV": {"highest filled": -9.712, "lowest empty": -1.1}, "ωB97M-V_dipole_D": 5.49, "ωB97M-V_SMD_solvation_energy_kJ_per_mol": -111.9, "B3LYP-D4_zero_point_energy_kJ_per_mol": 212.6, "symmetry_number": 2, "searched": {"relaxations by the learned potential": 1035, "constitutions ranked by DFT": 35, "forms that DFT began to relax": 35}, "other_forms": [{"form": "[CoCl₃(H₂O)₂]", "spin": "quintet", "shape": "trigonal bipyramidal", "donors": {"Cl": 3, "H₂O": 2}, "free_energy_above_it_with_no_outer_waters_kJ_per_mol": {"ωB97M-V": 15.4, "PBE0-D3(BJ)": -32.0, "r²SCAN-D4": -3.7, "LC-ωPBE-D3(BJ)": 6.7}}], "B3LYP-D4_harmonic_wavenumbers_cm⁻¹": "78i 96 112 128 149 157 187 189 196 229 235 239 266 322 349 394 418 464 615 643 670 724 742 790 1564 1569 1575 3698 3703 3707 3771 3775 3782", "B3LYP-D4_atoms_Å": "Co 0.000 0.000 0.000; Cl -0.516 -1.182 1.865; Cl 0.652 1.289 -1.748; Cl -1.523 -1.076 -1.231; O -1.279 1.366 0.518; O 1.385 0.941 1.087; O 1.371 -1.302 -0.447; H 1.387 -1.516 -1.397; H 1.583 1.814 0.704; H -1.611 1.861 -0.253; H 1.215 -2.147 0.013; H -2.065 0.989 0.955; H 1.080 1.110 1.996"}, {"species": "[CoCl₃(H₂O)₃]⁻", "spin": "quartet", "spins_tried": ["quartet"], "ωB97M-V_⟨S²⟩": 3.755, "coordination_number": 6, "shape": "distorted octahedral", "opposite_each_other": ["Cl and H₂O", "Cl and H₂O", "Cl and H₂O"], "bonds_to_the_centre": [{"donor": "Cl", "B3LYP-D4_lengths_Å": [2.418, 2.42, 2.421], "ωB97M-V_bond_orders": [0.26, 0.26, 0.26]}, {"donor": "H₂O", "B3LYP-D4_lengths_Å": [2.238, 2.238, 2.24], "ωB97M-V_bond_orders": [0.12, 0.12, 0.12]}], "ωB97M-V_charges_e": {"Co": 1.31, "Cl, on average": -0.81, "H₂O, on average": 0.04}, "ωB97M-V_spin_on_the_centre": 2.77, "most_positive_proton": {"on": "O", "ωB97M-V_charge_e": 0.414, "B3LYP-D4_bond_length_Å": 0.972}, "ωB97M-V_levels_eV": {"highest filled": -9.208, "lowest empty": 0.648}, "ωB97M-V_dipole_D": 9.06, "ωB97M-V_SMD_solvation_energy_kJ_per_mol": -262.6, "B3LYP-D4_zero_point_energy_kJ_per_mol": 197.4, "symmetry_number": 3, "searched": {"relaxations by the learned potential": 880, "constitutions ranked by DFT": 26, "forms that DFT began to relax": 27}, "other_forms": [{"form": "[CoCl₃(H₂O)]⁻", "spin": "quartet", "shape": "tetrahedral", "donors": {"Cl": 3, "H₂O": 1}, "free_energy_above_it_with_no_outer_waters_kJ_per_mol": {"ωB97M-V": -23.0, "PBE0-D3(BJ)": -34.1, "r²SCAN-D4": -27.9, "LC-ωPBE-D3(BJ)": -38.7}}, {"form": "[CoCl₃(H₂O)₂]⁻", "spin": "quartet", "shape": "trigonal bipyramidal", "donors": {"Cl": 3, "H₂O": 2}, "free_energy_above_it_with_no_outer_waters_kJ_per_mol": {"ωB97M-V": 4.8, "PBE0-D3(BJ)": -6.0, "r²SCAN-D4": -9.9, "LC-ωPBE-D3(BJ)": -11.3}}], "B3LYP-D4_harmonic_wavenumbers_cm⁻¹": "55 58 77 99 102 107 112 118 134 163 172 177 178 213 220 252 253 268 461 464 471 489 525 528 1583 1587 1590 3718 3720 3722 3790 3793 3795", "B3LYP-D4_atoms_Å": "Co 0.000 0.000 0.000; Cl -2.163 -1.060 -0.215; Cl 1.133 -0.654 -2.035; Cl 1.104 -1.334 1.692; O -0.867 1.669 -1.212; O -0.898 1.127 1.712; O 1.696 1.436 0.278; H 2.221 1.019 0.983; H -0.500 0.702 2.491; H -1.796 1.411 -1.336; H 2.226 1.306 -0.528; H -0.461 1.544 -2.087; H -1.824 0.829 1.721", "forms_compared_with_outer_waters": {"about": "Each is from its own search, and as DFT left it. Their free energies are by ωB97M-V and the learned potential's vibrations, and are unsure by about 10 kJ/mol. ", "forms": [{"form": "[CoCl₃(H₂O)₃]⁻", "spin": "quartet", "shape": "octahedral", "donors": {"Cl": 3, "H₂O": 3}, "free_energy_kJ_per_mol": 0}, {"form": "[CoCl₃(H₂O)]⁻", "spin": "quartet", "shape": "tetrahedral", "donors": {"Cl": 3, "H₂O": 1}, "free_energy_kJ_per_mol": 3}]}, "its_clusters_with_outer_waters": [{"hydrogen_bonds_given_to_the_outer_waters": 5, "hydrogen_bonds_taken_from_them": 9, "ωB97M-V_charge_on_them_e": -0.15, "B3LYP-D4_bonds_to_the_centre_Å": {"Cl": [2.452, 2.475, 2.51], "H₂O": [2.11, 2.207, 2.22]}, "ωB97M-V_chemical_potential_less_that_with_no_outer_waters_kJ_per_mol": -16.1}], "the_first_cluster's_B3LYP-D4_atoms_Å": "Co 0.000 0.000 0.000; Cl -2.204 -1.123 0.427; Cl 0.437 -0.990 -2.226; Cl 1.417 -1.542 1.276; O -0.991 1.559 -1.019; O -0.359 1.177 1.848; O 1.736 1.351 -0.179; H 2.505 1.064 0.336; H 0.499 1.253 2.342; H -1.933 1.692 -0.785; H 2.049 1.437 -1.123; H -0.948 1.638 -1.994; H -0.981 0.735 2.470; O -2.732 -1.126 -2.699; H -2.802 -1.245 -1.729; H -1.762 -1.035 -2.813; O 2.075 1.072 3.053; H 1.917 0.788 3.985; H 2.189 0.229 2.570; O -3.856 1.406 -2.852; H -3.862 1.676 -1.913; H -3.515 0.479 -2.828; O 0.719 3.903 -2.849; H 0.660 4.009 -1.870; H -0.112 3.455 -3.111; O -0.011 -1.805 4.136; H -0.844 -1.308 3.987; H 0.430 -1.783 3.259; O -2.185 -0.226 3.390; H -2.955 0.173 3.824; H -2.514 -0.620 2.554; O 0.800 4.043 -0.045; H 1.142 3.127 0.037; H -0.080 4.006 0.380; O -1.394 2.249 -3.699; H -1.129 1.631 -4.398; H -2.337 2.024 -3.489; O 2.247 1.590 -2.798; H 1.625 0.850 -2.954; H 1.715 2.416 -2.913; O -3.573 1.869 0.019; H -3.096 2.500 0.605; H -3.420 0.986 0.407; O -1.709 3.494 1.341; H -1.195 2.691 1.608; H -1.873 3.981 2.162; O 1.495 0.004 5.541; H 0.888 0.541 6.074; H 0.920 -0.680 5.110"}], "run_times": ["a search by a learned potential (OrbMol-v2, with a cheap continuum), with single points by B3LYP-D4 in C-PCM water in PySCF, 6 runs (3 to 16 atoms): 18 to 458 s each on 8 vCPUs (AMD EPYC, Intel Xeon).", "relaxation of the likeliest forms by B3LYP-D4 in C-PCM water, in PySCF, 10 runs (10 to 16 atoms): 133 to 1,718 s each on 8 vCPUs (AMD EPYC, Intel Xeon).", "a search by a learned potential (OrbMol-v2, with a cheap continuum), with single points and forces by B3LYP-D4 in C-PCM water in PySCF, 3 runs (13 to 16 atoms): 142 to 395 s each on 8 vCPUs (Intel Xeon).", "a search by a learned potential (OrbMol-v2, with a cheap continuum and a closed-shell stand-in for the centre), with single points and forces by B3LYP-D4 in C-PCM water in PySCF, 2 runs (13 atoms): 314 to 391 s each on 8 vCPUs (AMD EPYC, Intel Xeon).", "relaxation of the likeliest forms by B3LYP-D4 in C-PCM water, in PySCF (3 atoms): 17 s on 4 vCPUs (AMD EPYC).", "vibrations by B3LYP-D4 in C-PCM water, in PySCF, 3 runs (2 to 7 atoms): 5 to 173 s each on 4 vCPUs (AMD EPYC, Intel Xeon).", "def2-TZVPD single points in PySCF, in four functionals in SMD water, and in ωB97M-V also in C-PCM and a vacuum, 16 runs (2 to 13 atoms): 5 to 496 s each on 4 vCPUs (AMD EPYC, Intel Xeon).", "vibrations by B3LYP-D4 in C-PCM water, in PySCF, 4 runs (10 to 13 atoms): 153 to 230 s each on 16 vCPUs (AMD EPYC).", "a search of outer waters by a learned potential (OrbMol-v2, with a cheap continuum), 3 runs (43 to 49 atoms): 710 to 976 s each on 32 vCPUs (AMD EPYC).", "relaxation with outer waters by B3LYP-D4 in C-PCM water, in PySCF, 5 runs (43 to 49 atoms): 873 to 5,640 s each on 16 vCPUs (AMD EPYC, Intel Xeon).", "a search by a learned potential (OrbMol-v2, with a cheap continuum and a closed-shell stand-in for the centre), with single points by B3LYP-D4 in C-PCM water in PySCF (10 atoms): 106 s on 8 vCPUs (AMD EPYC).", "a search of outer waters by a learned potential (OrbMol-v2, with a cheap continuum), with a closed-shell stand-in for the centre, 2 runs (43 to 49 atoms): 638 to 1,220 s each on 32 vCPUs (AMD EPYC, Intel Xeon).", "def2-TZVPD single points in PySCF, in three functionals in SMD water, 2 runs (43 to 49 atoms): 1,009 to 1,161 s each on 16 vCPUs (AMD EPYC).", "vibrations with outer waters by B3LYP-D4 in C-PCM water, in PySCF, 3 runs (49 atoms): 1,683 to 1,767 s each on 32 vCPUs (AMD EPYC, Intel Xeon).", "relaxation by B3LYP-D4 in C-PCM water, in PySCF (2 atoms): 17 s on 4 vCPUs (AMD EPYC)."]}